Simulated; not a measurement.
{"formula": "Y4Al5Si2", "space_group": "P2/m", "property": "electric field gradients and quadrupole couplings", "method": {"name": "r²SCAN", "program": "dft", "known_error": "In our tests on 74 crystals, 83 quadrupole couplings of various elements lay typically 10% from the measured ones, and within 25% four times in five, though small ones can be far off."}, "notes": ["The gradients are for atoms at rest. Vzz is the tensor's principal value of largest size. A coupling is the size of eQVzz/h, for the isotope's tabulated quadrupole moment Q (Stone, IAEA, INDC(NDS)-0833, 2021). A site's number counts its element's sites in the structure's order."], "caution": "Some of these results are doubtful; see the notes after them.", "values": {"sites": {"Y1": {"Vzz_1e21_V_per_m2": -2.47, "asymmetry": 0.59}, "Y2": {"Vzz_1e21_V_per_m2": -0.95, "asymmetry": 0.35}, "Al1": {"Vzz_1e21_V_per_m2": 2.51, "asymmetry": 0.39, "Vzz_axis": "at 41° to its shortest bond (to Al)", "isotope": "27Al", "quadrupole_coupling_size_MHz": 8.9, "highest_NQR_line_MHz": 2.59}, "Al2": {"Vzz_1e21_V_per_m2": 1.55, "asymmetry": 0.57, "Vzz_axis": "at 50° to its shortest bond (to Si)", "isotope": "27Al", "quadrupole_coupling_size_MHz": 5.5, "highest_NQR_line_MHz": 1.56}, "Al3": {"Vzz_1e21_V_per_m2": 1.63, "asymmetry": 0.66, "Vzz_axis": "at 68° to its shortest bond (to Si)", "isotope": "27Al", "quadrupole_coupling_size_MHz": 5.79, "highest_NQR_line_MHz": 1.62}, "Si": {"Vzz_1e21_V_per_m2": -1.85, "asymmetry": 0.51}}}, "structure": {"cell": {"a": 6.833, "b": 4.34, "c": 8.019, "beta": 93.26}, "sites": [["Y", "2m", 0.259, 0, 0.5942], ["Y", "2m", 0.2858, 0, 0.1358], ["Al", "1b", 0, 0.5, 0], ["Al", "2n", 0.0491, 0.5, 0.3365], ["Al", "2n", 0.3607, 0.5, 0.8711], ["Si", "2n", 0.4196, 0.5, 0.3678]], "relaxed_in": "r²SCAN", "starting_structure": "a calculated one from the Alexandria database"}, "ground_state": {"method": "r²SCAN", "program": "dft", "energy_above_hull_meV_per_atom": 105, "magnetic_order": "none"}, "notes_on_the_results": {"notes": ["By Löwdin's projections, Al1's p orbital along the axis of Vzz holds 0.64 electrons, and the two across it 0.84 each on average; Al2's p orbital along the axis of Vzz holds 0.67 electrons, and the two across it 0.82 each on average; Al3's p orbital along the axis of Vzz holds 0.69 electrons, and the two across it 0.82 each on average. These counts move charge from anions to cations, so they compare only between sites with like neighbours, and to about 0.03 electron. In our tests an imbalance of under 0.2 electron followed the gradient poorly.", "At Y1, Y2 and Si, a coarser mesh of k-points may change the gradient by up to a quarter, or by 0.04 × 10²¹ V/m² where it is small."]}, "run_times": {"this_property": ["r²SCAN single point with electric field gradients, 2 runs (11 atoms): 9 s (360 k-points) and 21 s (800 k-points) on 16 vCPUs (Intel Xeon).", "r²SCAN single point (11 atoms, 360 k-points): 14 s on 16 vCPUs (Intel Xeon).", "Together these used 12 vCPU-minutes."]}}